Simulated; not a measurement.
{"formula": "Ti4TaMn5", "space_group": "P4/mmm", "property": "relaxed structure and formation energy", "method": {"name": "r²SCAN", "program": "dft", "known_error": "On magnetic metals in our tests, it missed measured formation enthalpies by 0.08 eV per atom and volumes by 2% on average. Its competing phases and elements may have used any of our builds. Put on one zero, their energies agreed within 0.13 meV per atom in nine of ten, but about one magnetic run in fifty ended in another state."}, "notes": ["A learned potential took the relaxation's first steps, and DFT finished it. No distortion of lower symmetry was looked for, except any that an order of spins or orbitals brings, so the crystal may be unstable against one.", "The values with spin–orbit coupling rest on a further run, with no atom moved and the spins started along c. All the others leave it out.", "The hull is built from a list of measured and predicted phases of these elements, in the same method. Most of those were relaxed by a learned potential and then loosely by DFT, which in a few left the potential's cell as it was.", "In our tests the cohesive energies of 22 transition metals missed by 0.4 eV per atom on average, and a compound carries its elements' errors in proportion.", "The states at the Fermi level are averaged over about 0.1 eV.", "A label such as Ti1 counts that element's sites, in the structure's order.", "The formation energy is relative to ω-Ti (lower in r²SCAN than its usual form), bcc Ta and antiferromagnetic δ-Mn (lower in r²SCAN than its usual form).", "Our list of phases has no other structure of this formula, so none was compared.", "r²SCAN can give a metal moments that are too large, or that the real one lacks, and can choose the wrong order."], "caution": "Some of these results are doubtful; see the notes after them.", "structure": {"cell": {"a": 3.026, "c": 15.196}, "sites": [["Ti", "2g", 0, 0, 0.1945], ["Ti", "2g", 0, 0, 0.4042], ["Ta", "1a", 0, 0, 0], ["Mn", "1d", 0.5, 0.5, 0.5], ["Mn", "2h", 0.5, 0.5, 0.1002], ["Mn", "2h", 0.5, 0.5, 0.2998]], "relaxed_in": "r²SCAN", "before_relaxation": {"source": "a calculated one from the Alexandria database", "space_group": "P4/mmm", "cell": {"a": 3.008, "c": 15.007}, "sites": [["Ti", "2g", 0, 0, 0.2018], ["Ti", "2g", 0, 0, 0.4003], ["Ta", "1a", 0, 0, 0], ["Mn", "1d", 0.5, 0.5, 0.5], ["Mn", "2h", 0.5, 0.5, 0.1021], ["Mn", "2h", 0.5, 0.5, 0.3017]]}}, "values": {"formation_energy_eV_per_atom": -0.123, "energy_above_hull_meV_per_atom": 3, "cohesive_energy_eV_per_atom": 4.41, "band_gap_eV": 0.0, "states_at_fermi_level_per_eV_per_atom": 0.71, "unenhanced_sommerfeld_coefficient_mJ_per_K2_per_mol_of_atoms": 1.68, "density_g_per_cm3": 7.72, "volume_Å3_per_atom": 13.91, "magnetic_order": "ferrimagnetic", "kind_of_order_is_decided_in_this_method": false, "net_moment_μB_per_formula_unit": 3.78, "formation_energy_with_spin_orbit_eV_per_atom": -0.126, "band_gap_with_spin_orbit_eV": 0.0, "states_at_fermi_level_with_spin_orbit_per_eV_per_atom": 0.72, "dimensions_of_bonding": 3, "is_polar": false, "nearest_neighbours_Å": {"Ti–Mn": 2.58, "Ta–Mn": 2.63}, "neighbours": {"Ti1": "8 Mn (4 at 2.58 and 4 at 2.67 Å), 1 Ta at 2.96 Å and 5 Ti (4 at 3.03 and 1 at 3.19 Å)", "Ti2": "8 Mn (4 at 2.59 and 4 at 2.66 Å) and 6 Ti (1 at 2.91, 4 at 3.03 and 1 at 3.19 Å)", "Ta": "8 Mn at 2.63 Å, 2 Ti at 2.96 Å and 4 Ta at 3.03 Å", "Mn1": "8 Ti at 2.59 Å and 6 Mn (4 at 3.03 and 2 at 3.04 Å)", "Mn2": "4 Ti at 2.58 Å, 4 Ta at 2.63 Å and 6 Mn (5 at 3.03 and 1 at 3.04 Å)", "Mn3": "8 Ti (4 at 2.66 and 4 at 2.67 Å) and 6 Mn (5 at 3.03 and 1 at 3.04 Å)"}, "lowest_mixture_of_other_formulas": [{"formula": "TiMn", "space_group": "Pm-3m", "share_of_atoms": 0.76, "formation_energy_eV_per_atom": -0.124, "structure_is_by_analogy": true}, {"formula": "TiTa5Mn6", "space_group": "Cmmm", "share_of_atoms": 0.24, "formation_energy_eV_per_atom": -0.135, "structure_is_from": "Alexandria"}], "energy_above_that_mixture_meV_per_atom": 3}, "notes_on_the_results": {"notes": ["The relaxed crystal is itself among the listed phases, one from Alexandria.", "The magnetic order is undecided, since the lowest states are too close to rank with confidence."]}, "run_times": {"relaxation_and_ground_state": ["The learned potential PET-OMat, first guess at the structure, which DFT may not use (10 atoms): 11 s on 4 vCPUs (AMD EPYC).", "r²SCAN single point, 4 runs (10 atoms, spin-polarised): from 28 s (64 k-points) to 1.8 min (392 k-points, light settings) on 4 vCPUs (AMD EPYC), summing to 4.4 min.", "r²SCAN single point (20 atoms, 196 k-points, spin-polarised, light settings): 3.7 min on 16 vCPUs (Intel Xeon).", "r²SCAN relaxation, 7 runs (spin-polarised): from 23 s (10 atoms, 324 k-points, 9 steps) to 2.2 min (40 atoms, 84 k-points, 7 steps) on 16 vCPUs (AMD EPYC), summing to 7.8 min.", "r²SCAN relaxation (10 atoms, 288 k-points, 6 steps): 29 s on 4 vCPUs (AMD EPYC).", "r²SCAN single point, 17 runs (10 atoms, light settings): from 11 s (324 k-points) to 57 s (324 k-points, spin-polarised) on 4 vCPUs (AMD EPYC), summing to 8.9 min.", "r²SCAN single point, 25 runs (spin-polarised): from 12 s (10 atoms, 676 k-points) to 2.4 min (40 atoms, 256 k-points) on 16 vCPUs, summing to 13 min.", "r²SCAN single point with band energies (10 atoms, 1,024 k-points, bands at 162 k-points, spin-polarised): 27 s on 16 vCPUs (AMD EPYC).", "r²SCAN single point with density of states (10 atoms, 162 k-points, 1,296-point k-mesh for the density of states, spin-polarised): 14 s on 16 vCPUs (AMD EPYC).", "r²SCAN+SOC single point with density of states (10 atoms, 162 k-points, 1,296-point k-mesh for the density of states): 49 s on 16 vCPUs (AMD EPYC).", "Together these used 8.0 vCPU-hours."]}}